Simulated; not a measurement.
{"formula": "Ir2Zn5Ga", "space_group": "Immm", "property": "Mössbauer parameters", "of": {"nucleus": "193Ir"}, "method": {"name": "r²SCAN", "program": "dft", "known_error": "These runs use's own PAW data, which differ from the ground state's."}, "notes": ["Spin–orbit coupling is left out, which can move the gradients at and beside Ir. In our tests it moved some heavy elements' by next to nothing, and Bi's in Bi₂Se₃ by over half."], "structure": {"cell": {"a": 4.102, "b": 7.728, "c": 7.859}, "sites": [["Ir", "4i", 0, 0, 0.3197], ["Zn", "2a", 0, 0, 0], ["Zn", "8l", 0, 0.3322, 0.3173], ["Ga", "2d", 0.5, 0, 0.5]], "relaxed_in": "r²SCAN", "starting_structure": "a calculated one from the Alexandria database"}, "values": {"sites": {"Ir": {"isomer_shift_mm_per_s": -0.1, "quadrupole_splitting_mm_per_s": -1.89, "Vzz_1e21_V_per_m2": -11.9, "asymmetry": 0.4, "Vzz_axis": "along c (towards a neighbouring Zn)"}}}, "ground_state": {"method": "r²SCAN", "program": "dft", "energy_above_hull_meV_per_atom": 75, "magnetic_order": "none"}, "notes_on_the_results": {"notes": ["The parameters are for atoms at rest. Velocities are for the γ ray of 73 keV. The splitting has the sign of eQVzz, for the ground level's tabulated quadrupole moment Q of +751 mb (Stone, IAEA, INDC(NDS)-0833, 2021).", "By Löwdin's projections in the DFT code, Ir's d orbitals hold 8.49 electrons, and dxy + dx²−y² − (dxz + dyz)/2 − dz² is +0.08, with z along the axis of Vzz. These counts move charge from anions to cations, so they compare only between sites with like neighbours, and to about 0.03 electron. A positive imbalance makes Vzz more positive, but uneven p orbitals, which aren't counted, often outweigh it.", "The isomer shift is against Ir metal, from the density at the nucleus by a straight line that is fitted to the measured shifts of 7 sites. So few sites make the known error itself unsure, and five of them are complex ions, which we calculated in salts of our own choice."]}, "run_times": {"this_property": ["r²SCAN single point with electric field gradients (8 atoms, 3,993 k-points): 61 s on 4 vCPUs (Intel Xeon).", "r²SCAN single point with electric field gradients on a coarser k-mesh as a check (8 atoms, 1,600 k-points): 56 s on 4 vCPUs (Intel Xeon).", "r²SCAN single point (8 atoms, 768 k-points): 37 s on 4 vCPUs (AMD EPYC).", "Together these used 10 vCPU-minutes."]}}